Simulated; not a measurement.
{"formula": "C8H7BrO2Ru", "space_group": "P-1", "property": "Mössbauer parameters", "of": {"nucleus": "99Ru"}, "method": {"name": "r²SCAN+rVV10", "program": "dft", "known_error": "In our tests its isomer shifts missed 11 measured ones by 0.06 mm/s on average, of a range of 1.9."}, "notes": ["The parameters are for atoms at rest. Velocities are for the γ ray of 89.4 keV. The coupling is eQVzz, for the excited level's tabulated quadrupole moment Q of +231 mb (Stone, IAEA, INDC(NDS)-0833, 2021).", "The isomer shift is against Ru metal, from the density at the nucleus by a straight line that is fitted to the measured shifts of 11 sites. Four of those are complex ions, which we calculated in salts of our own choice. We haven't compared this nucleus's calculated couplings with measured ones.", "The remaining notes are on the crystal's structure and ground state.", "In a crystal of molecules, the gap in r²SCAN+rVV10 was typically 35 to 45% narrower than by G₀W₀ in our tests."], "structure": {"cell": {"a": 6.656, "b": 7.421, "c": 9.569, "alpha": 91.97, "beta": 94.63, "gamma": 110.07}, "sites": [["Ru", "2i", 0.0247, 0.2212, 0.224], ["H", "2i", 0.1869, 0.9099, 0.4776], ["H", "2i", 0.1434, 0.8024, 0.3036], ["H", "2i", 0.2642, 0.2777, 0.5114], ["H", "2i", 0.3392, 0.0703, 0.0943], ["H", "2i", 0.3517, 0.5779, 0.3426], ["H", "2i", 0.4068, 0.8947, 0.3898], ["H", "2i", 0.3931, 0.4462, 0.0859], ["C", "2i", 0.1008, 0.7331, 0.9458], ["C", "2i", 0.1323, 0.6621, 0.6773], ["C", "2i", 0.2522, 0.9171, 0.3763], ["C", "2i", 0.2884, 0.109, 0.3214], ["C", "2i", 0.2907, 0.2738, 0.4015], ["C", "2i", 0.3284, 0.1624, 0.1808], ["C", "2i", 0.3338, 0.4316, 0.3121], ["C", "2i", 0.3596, 0.362, 0.1765], ["O", "2i", 0.1767, 0.6982, 0.0489], ["O", "2i", 0.2077, 0.5759, 0.6099], ["Br", "2i", 0.2535, 0.1185, 0.7865]], "relaxed_in": "r²SCAN+rVV10", "starting_structure": "a measured one from the Crystallography Open Database"}, "values": {"sites": {"Ru": {"isomer_shift_mm_per_s": -0.26, "quadrupole_coupling_mm_per_s": 0.83, "Vzz_1e21_V_per_m2": 10.7, "asymmetry": 0.67, "Vzz_axis": "at 63° to its shortest bond (to C)"}}}, "ground_state": {"method": "r²SCAN+rVV10", "program": "dft", "energy_above_hull_meV_per_atom": 176, "magnetic_order": "none"}, "notes_on_the_results": {"notes": ["By Löwdin's projections, Ru's d orbitals hold 6.99 electrons, and dxy + dx²−y² − (dxz + dyz)/2 − dz² is +0.24, with z along the axis of Vzz. These counts move charge from anions to cations, so they compare only between sites with like neighbours, and to about 0.03 electron. A positive imbalance makes Vzz more positive, but uneven p orbitals, which aren't counted, often outweigh it.", "The remaining notes are on the crystal's structure and ground state.", "Its volume ends 9% smaller than in the measured structure from which it began. The calculation leaves out thermal and zero-point expansion."]}, "run_times": {"this_property": ["r²SCAN+rVV10 single point with electric field gradients (38 atoms, 100 k-points): 15 s on 16 vCPUs (AMD EPYC).", "r²SCAN+rVV10 single point (38 atoms, 100 k-points): 25 s on 16 vCPUs (AMD EPYC).", "Together these used 11 vCPU-minutes."]}}